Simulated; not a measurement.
{"formula": "Ni7B3", "space_group": "P6_3mc", "property": "surface energy and work function", "of": {"face": "(1 0 -1 0)", "termination": "Ni, with 2 Ni at 0.22 Å beneath it as cut"}, "method": {"name": "r²SCAN on a slab", "program": "dft", "known_error": "In our r²SCAN tests, work functions were 0.2 eV too low on average and up to 0.7 (37 faces of 16 crystals), and five elements' mean surface energies within 21% of measurement; compounds' are untested."}, "notes": ["The slab has no spin, so any moment that Ni would take up at the face is left out.", "The surface stress is rough: in our test on one face of a metal, it went from 0.8 to 1.9 N/m with the mesh and the thickness.", "The cut breaks 53.6 Ni–Ni (2.40 to 2.65 Å) and 26.8 Ni–B (2.02 to 2.44 Å) bonds per nm², for the two new faces together.", "The slab is bare and stoichiometric. A learned potential (PET-OMat) chose its cut and starting positions, from which r²SCAN relaxed it. A reconstruction may have been missed, and no other thickness was tried."], "values": {"surface_energy_J_per_m2": 2.4, "work_function_eV": 4.88, "tensile_surface_stress_averaged_over_directions_N_per_m": 2.5, "outer_atoms_move_out_from_slab_middle_A": {"Ni": -0.11}}, "structure": {"cell": {"a": 6.914, "c": 4.32}, "sites": [["Ni", "2b", "1/3", "2/3", 0], ["Ni", "6c", 0.1238, 0.8762, 0.1956], ["Ni", "6c", 0.4561, 0.5439, 0.502], ["B", "6c", 0.189, 0.811, 0.7739]], "relaxed_in": "r²SCAN", "starting_structure": "a calculated one from the Open Quantum Materials Database", "slab": {"atoms": 40, "thickness_A": 12.0, "surface_cell": {"a": 4.32, "b": 6.91, "gamma": 90.0}}}, "ground_state": {"method": "r²SCAN", "program": "dft", "energy_above_hull_meV_per_atom": 15, "magnetic_order": "none"}, "run_times": {"this_property": ["The learned potential PET-OMat, first guess at the structure, which DFT may not use (20 atoms): 9 s on 4 vCPUs (AMD EPYC).", "The learned potential PET-OMat, screening and relaxations of candidate slabs, 4 runs: from 35 s (at most 112 atoms, 1 face) to 1.8 min (at most 112 atoms, 7 faces) on 16 vCPUs (AMD EPYC), summing to 4.8 min.", "r²SCAN relaxation in a fixed cell, 2 runs (cell with vacuum, 5 steps): 1.9 min (40 atoms, 54 k-points) and 4.7 min (60 atoms, 36 k-points) on 4 vCPUs.", "r²SCAN relaxation in a fixed cell, 3 runs (60 atoms, 36 k-points, cell with vacuum): from 52 s (6 steps) to 2.6 min (5 steps) on 16 vCPUs, summing to 4.8 min.", "r²SCAN single point, 6 runs: from 86 s (20 atoms, 1,024 k-points) to 4.2 min (60 atoms, 64 k-points, cell with vacuum) on 4 vCPUs, summing to 20 min.", "r²SCAN single point, 2 runs (60 atoms, 64 k-points, cell with vacuum): 65 s to 2.4 min each on 16 vCPUs (Intel Xeon).", "Together these used 5.3 vCPU-hours.", "These runs were for 5 cuts of its faces together."]}}